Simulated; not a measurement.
{"formula": "NaYS2", "space_group": "R-3m", "property": "spin–orbit splittings at the band edges", "method": {"name": "r²SCAN with spin–orbit coupling", "program": "dft", "known_error": "In our tests on 11 semiconductors with no atom heavier than tellurium, r²SCAN's split-off energies were typically 5% under the measured ones (in Carrier and Wei, arXiv:cond-mat/0403409), while its gaps are usually too narrow, and its spin splittings have had only one test against measurement (Sakano et al., arXiv:1205.3005)."}, "notes": ["The bands, and so the gap, were made self-consistent with spin–orbit coupling, with no atom moved.", "The crystal has an inversion, which with time reversal keeps every level twofold, so no band's spins are split.", "Coordinates of k are in the reciprocal axes of the conventional cell.", "The remaining notes are on the crystal's structure and ground state.", "The gap in r²SCAN is typically 20 to 30% too narrow, by our tests."], "caution": "The crystal's structure or ground state is in some doubt; see the notes after the results.", "structure": {"cell": {"a": 3.976, "c": 19.862}, "sites": [["Na", "3a", 0, 0, 0], ["Y", "3b", 0, 0, 0.5], ["S", "6c", 0, 0, 0.2428]], "relaxed_in": "r²SCAN", "starting_structure": "a measured one from the Crystallography Open Database"}, "values": {"r²SCAN_gap_without_the_coupling_eV": 2.71, "r²SCAN_gap_with_the_coupling_eV": 2.67, "valence_top_at": "Γ", "conduction_bottom_at": "zone-boundary point k = (0, 0.5, 1)", "valence_split_off_energy_eV": 0.1, "valence_spin_splitting_meV": 0, "valence_spin_splitting_coefficient_α_eV_Å": 0, "conduction_spin_splitting_meV": 0, "conduction_spin_splitting_coefficient_α_eV_Å": 0}, "measured": ["Measured on NaYS2 (R-3m): band gap 4.01 eV (doped, band edge in photoluminescence excitation)."], "ground_state": {"method": "r²SCAN", "program": "dft", "energy_above_hull_meV_per_atom": 0, "magnetic_order": "none"}, "notes_on_the_results": {"notes": ["Without the coupling, the valence edge at Γ has three levels within 117 meV. With it, the second pair of levels there lies 52 meV lower than the first, and the third 174 meV lower. That fits one threefold level which the crystal field has split, with a split-off energy of 101 meV, though the levels' orbitals weren't examined.", "Without the coupling, the conduction edge isn't a threefold level that lies clear of the other bands, so it gets no split-off energy.", "The remaining notes are on the crystal's structure and ground state.", "Learned potentials relaxed some other structures of this formula and put them higher, and DFT didn't calculate them, so one may still be lower."]}, "run_times": {"this_property": ["r²SCAN+SOC single point with band energies (4 atoms, 108 k-points, with a search for the band edges over many further k-points): 5 s on 16 vCPUs (AMD EPYC)."]}}